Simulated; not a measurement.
{"formula": "Be2Ge2AsP3", "space_group": "C2", "property": "point defect", "of": {"defect": "Sb on Ge's site"}, "method": {"name": "DD-RSH-CAM supercell at one k-point, with the atoms held where r²SCAN left them after a search in PBEsol, and corrected for its size", "program": "VASP 6.6.1, with our DFT code for the band gap and the permittivities, and pydefect 0.10.1 for the correction", "known_error": "Seventeen donors' levels were 0.19 eV from measured ones on average, but the six deeper than 0.1 eV were 0.4 off and the worst 1.7."}, "notes": ["Charges from +1 to −1 were calculated, in a supercell of 48 atoms whose images lie 9.8 Å apart. There, at one mean-value k-point, away from Γ, VASP relaxed eleven defect structures with PBEsol, and then, with r²SCAN, the best at each charge that the defect held. A relaxation stops, often at its first step in the second functional, once it is predicted to gain under 4 meV more in the first or 8 meV in the second, and that gain is counted. One that runs out of steps may have up to 50 meV left. The size correction (after Kumagai and Oba) uses a static permittivity of 11.0 to 11.3 by axis.", "Only the nearest neighbours are listed, so longer bonds may be left out.", "A shallow level's depth isn't the hybrid's own, since the model takes its mass and permittivity from the study in r²SCAN."], "caution": "Some of these results are doubtful; see the notes after them.", "structure": {"cell": {"a": 11.739, "b": 5.235, "c": 5.241, "beta": 116.47}, "sites": [["Be", "4c", 0.1283, 0, 0.87], ["Ge", "4c", 0.1265, 0.513, 0.3815], ["As", "2a", 0, 0.2265, 0], ["P", "2b", 0, 0.7838, 0.5], ["P", "4c", 0.2499, 0.2571, 0.7739]], "relaxed_in": "r²SCAN", "starting_structure": "a calculated one from the Open Quantum Materials Database"}, "values": {"host_band_gap_eV": 1.52, "stable_charges": [1, 0], "transition_levels": [{"charges": "+1/0", "above_valence_band_eV": 1.48, "below_conduction_band_eV": 0.04, "kind": "shallow donor"}]}, "ground_state": {"method": "r²SCAN", "program": "our DFT code", "energy_above_hull_meV_per_atom": 4, "magnetic_order": "none"}, "notes_on_the_results": {"notes": ["VASP then ran DD-RSH-CAM on three of the defect's structures and on the perfect cell, with the atoms held. Those are the states that were stable in r²SCAN or might become so, and the hybrid hasn't tested any other charge. The valence-band top is the perfect cell's highest level, moved by r²SCAN's step from its k-point to the true top, and the gap of 1.5 eV is DD-RSH-CAM's by our DFT code. DD-RSH-CAM's share of exact exchange falls from 100% at short range to 10% at long range, which is the inverse of the crystal's electronic permittivity, and is half way between at 0.4 Å.", "As the Fermi level rises through the gap, the defect's charge goes from +1 to 0. (+1/0) is shallow: no deeper state of its electron was found, and a hydrogen-like model with a calculated band mass of 0.38 free-electron masses binds it by roughly 0.042 eV. No negative state was found to be stable in the gap (though the crossing (+1/−1) lies only 0.09 eV inside the conduction band).", "Counting from the valence-band top, the study from r²SCAN's energies, in HSE06's gap of 1.5 eV, has (+1/0) at 1.31 eV. That puts (+1/0) 0.17 eV below HSE06's conduction-band bottom.", "At a charge of +1, it has 3 P at 2.48 Å and 1 As at 2.57 Å, where Ge had 3 P at 2.33 Å and 1 As at 2.41 Å.", "At a charge of −1 the extra electrons spread widely from each of the search's usual starting structures that settled in PBEsol, whose conduction band lies too low. So four distorted starting structures were relaxed again at a k-point where that band lies 0.46 eV higher. The lowest structure that kept those electrons localised gave no such state back at the usual k-point, with its atoms held. A DX centre isn't ruled out.", "The remaining notes are on the crystal's structure and ground state.", "At its size, the gap in r²SCAN is typically 20 to 40% too narrow, by our tests, and can be under half the real one."]}, "run_times": {"this_property": ["Our DFT code, r²SCAN DFPT permittivity and Born charges with their ground state (8 atoms, 147 k-points, 9×9×9 k-mesh for the density and further k-points of its own for the field's response): 2.5 min on 4 vCPUs (AMD EPYC 9R45).", "Our DFT code, RPA@r²SCAN dielectric matrix at one q-point with its ground state (8 atoms, 6 k-points, 1,294 empty bands, 150 eV screening cutoff): 21 s on 16 vCPUs (AMD EPYC).", "Our DFT code, DD-RSH-CAM single point (8 atoms, 5×5×5 k-mesh): 56 s on 16 vCPUs (AMD EPYC).", "Our DFT code, DD-RSH-CAM's screened stand-in single point with band energies (8 atoms, 5×5×5 k-mesh, bands at 3 k-points): 93 s on 16 vCPUs (AMD EPYC).", "Our DFT code, r²SCAN single point, 2 runs (8 atoms): 6 s (72 k-points) and 11 s (245 k-points) on 4 vCPUs (AMD EPYC).", "Our DFT code, HSE06 single point with band energies (8 atoms, 5×5×5 k-mesh, bands at 3 k-points): 60 s on 16 vCPUs (AMD EPYC).", "Our DFT code, r²SCAN single point with band energies (8 atoms, 128 k-points, bands at 4 k-points): 6 s on 4 vCPUs (AMD EPYC 9R45).", "Our DFT code, r²SCAN DFPT Γ-point phonons, permittivity and Born charges with their ground state (8 atoms, 147 k-points, 9×9×9 k-mesh for the density and further k-points of its own for the field's response): 51 s on 16 vCPUs (AMD EPYC).", "pydefect, finite-size charge corrections, 13 runs: 2 to 3 s each on 4 vCPUs, summing to 37 s.", "Its runs, timed or not, include those on the perfect crystal, and the semilocal search for the defect's structures."]}}